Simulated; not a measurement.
{"formula": "Nb6PtSn", "space_group": "Pm-3", "property": "magnetic moments under pressure", "method": {"name": "r²SCAN, from cells of slightly less and more volume with the shape and atoms relaxed, at 0 K", "program": "dft", "known_error": "In our tests of r²SCAN on three strongly magnetic metals, the net moment's fall with pressure was within 12% of the measured one in two of them, but three times too small in YFe₂, and in 29 crystals whose d ln m/d ln V was 1 or more, another meta-GGA found no magnetic order in half, and typically differed by a factor of two in the rest."}, "notes": ["The values leave out spin–orbit coupling."], "caution": "The crystal's structure or ground state is in some doubt; see the notes after the results.", "structure": {"cell": {"a": 5.235}, "sites": [["Nb", "6f", 0.2436, 0, 0.5], ["Pt", "1a", 0, 0, 0], ["Sn", "1b", 0.5, 0.5, 0.5]], "relaxed_in": "r²SCAN", "starting_structure": "a calculated one from the Open Quantum Materials Database"}, "values": {"log_moment_slope_with_log_volume": 5.11, "hydrostatic_bulk_modulus_GPa": 189}, "ground_state": {"method": "r²SCAN", "program": "dft", "energy_above_hull_meV_per_atom": 41, "magnetic_order": "ferromagnetic", "kind_of_order_is_decided_in_this_method": false}, "notes_on_the_results": {"notes": ["With 2% less and more volume (steps of 0.02 in ln V), and the shape and atoms relaxed, in the same magnetic order, the pressure changes by +3.94 and −3.63 GPa, which is a bulk modulus of 189 GPa.", "The integral of the spin density's size, which is 0.17 μB per atom, changes by −11.71% when squeezed and by +8.75% when stretched, so d ln m/d ln V is 5.11. The net moment changes by −0.151 and +0.112 μB per formula unit.", "The remaining notes are on the crystal's structure and ground state.", "The magnetic order is undecided, since the lowest states are too close to rank with confidence. DFT often gives a metal weak moments that the real one lacks, so this one's may not be real."]}, "run_times": {"this_property": ["r²SCAN relaxation in a fixed cell, 3 runs (8 atoms, 686 k-points, spin-polarised, 3 steps): 17 to 18 s each on 16 vCPUs (AMD EPYC), summing to 53 s."]}}